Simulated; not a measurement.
{"formula": "Li3P", "space_group": "P6_3/mmc", "property": "band gap", "method": {"name": "HSE06, without phonons or spin–orbit coupling, but for the values that name the coupling", "program": "dft", "known_error": "In our tests on 150 semiconductors to which it gave 1 to 4 eV, HSE06 missed the measured gap by 0.3 eV on average, and was up to about 1 eV too narrow in ionic ones."}, "notes": ["HSE06's band edges were sought on its k-mesh, at points where the ground state's bands lie at or near their edges, and where its own levels pointed to a narrower gap. So a place that symmetry doesn't fix is usually taken from those bands, and is only rough.", "Coordinates of k are in the reciprocal axes of the conventional cell."], "caution": "The crystal's structure or ground state is in some doubt; see the notes after the results.", "values": {"band_gap_eV": 1.3, "gap_type": "indirect", "valence_top_at": "Γ", "conduction_bottom_at": "K", "least_direct_gap_eV": 2.82, "least_direct_gap_at": "near k = (0.3, 0.3, 0)", "band_gap_with_spin_orbit_eV": 1.28}, "structure": {"cell": {"a": 4.229, "c": 7.557}, "sites": [["Li", "2b", 0, 0, 0.25], ["Li", "4f", "1/3", "2/3", 0.5843], ["P", "2c", "1/3", "2/3", 0.25]], "relaxed_in": "r²SCAN", "starting_structure": "a measured one from the Crystallography Open Database"}, "ground_state": {"method": "r²SCAN", "program": "dft", "energy_above_hull_meV_per_atom": 0, "band_gap_eV": 1.1, "magnetic_order": "none"}, "notes_on_the_results": {"notes": ["The gap with spin–orbit coupling is HSE06's, less the 0.02 eV that the coupling takes from the gap in r²SCAN on this structure.", "The remaining notes are on the crystal's structure and ground state.", "Learned potentials relaxed some other structures of this formula and put them higher, and DFT didn't calculate them, so one may still be lower."]}, "run_times": {"this_property": ["HSE06 single point with band energies (8 atoms, 196 k-points, bands at 2 k-points): 10 s on 16 vCPUs (AMD EPYC).", "r²SCAN+SOC single point with band energies (8 atoms, 108 k-points, with a search for the band edges over many further k-points): 5 s on 16 vCPUs (AMD EPYC).", "Together these used 4.0 vCPU-minutes.", "Of these, the runs added for a study of the band edges with spin–orbit coupling (methods run: r²SCAN+SOC) used 80 vCPU-seconds.", "A calculation may also rest on runs that weren't added for it."]}}